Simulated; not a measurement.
{"formula": "CuMnSe2", "space_group": "P-4m2", "property": "Bader charges", "method": {"name": "r²SCAN, with Bader's analysis of the density", "program": "our DFT code", "known_error": "In our tests on over 100 crystals, our DFT code's and VASP's mean charges of an element differed by 0.01 e in the median, and by about 0.3 e at most, in perchlorates, where our DFT code's match a calculation with all the electrons."}, "notes": ["A Bader charge is not an oxidation state: in a salt it's usually smaller, and in an alloy it also counts how the atoms share the space.", "Our own script averages the atoms' charges, and gives any maximum of the density on a bond between two like atoms of a non-metal or metalloid to those atoms.", "Electrons between the atoms, as in an electride, count as an atom's unless the density has a maximum there.", "The remaining notes are on the crystal's structure and ground state.", "Without a U, r²SCAN can turn an insulating sulfide or selenide with moments into a metal, as r²SCAN did GaV₄S₈ in our tests, though most such metals had no gap in HSE06 either.", "r²SCAN can give a metal moments that are too large, or that the real one lacks, and can choose the wrong order."], "caution": "The crystal's structure or ground state is in some doubt; see the notes after the results.", "values": {"mean_charges_e": {"Cu": 0.5, "Mn": 1.13, "Se": -0.81}, "mean_basin_volumes_Å3": {"Cu": 14.7, "Mn": 14.5, "Se": 29.8}}, "structure": {"cell": {"a": 3.99, "c": 5.579}, "sites": [["Cu", "1a", 0, 0, 0], ["Mn", "1c", 0.5, 0.5, 0.5], ["Se", "2g", 0, 0.5, 0.2368]], "relaxed_in": "r²SCAN", "starting_structure": "a calculated one from the Alexandria database"}, "ground_state": {"method": "r²SCAN", "program": "our DFT code", "energy_above_hull_meV_per_atom": 30, "magnetic_order": "ferromagnetic"}, "notes_on_the_results": {"notes": ["The remaining notes are on the crystal's structure and ground state.", "The Mn ions lie on a symmetry axis and, by a rough count from the net moment, may have their d level partly filled, and no run started from a Jahn–Teller distortion that alternates from ion to ion. So r²SCAN could have missed a gap that needs such a distortion, or an order of the orbitals or charges."]}, "run_times": {"this_property": ["Our DFT code, r²SCAN single point with Bader charges (4 atoms, 2,304 k-points, spin-polarised): 3.6 min on 4 vCPUs (Intel Xeon)."]}}